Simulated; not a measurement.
{"series": "CHCHCHCHCHCH* → 2 CHCHCH*, on the clean faces of conductors", "what_changes": "the face", "about": "These values are gathered from the members' own records, and the series may have further members that aren't given here. A pair of members is compared in the methods that have both. The methods disagree on it if two put it in opposite orders, each by more than any stated margin, and it's otherwise too close to tell if one is within that margin. Signs are counted likewise. A percentage is null where the mean size is within the margin. Agreement between methods doesn't show that they're right.", "quantities": [{"quantity": "the reaction's energy, in eV", "methods_and_checks": ["Plane-wave PAW DFT. rev-vdW-DF2 made the structures and vibrations, from starts that learned potentials proposed, and r²SCAN+rVV10, optB88-vdW and RPBE are single points on those structures. optB88-vdW is close kin to rev-vdW-DF2, so their agreement shows little, and RPBE has no dispersion, so it binds large fragments too weakly. A star marks what is adsorbed. Each fragment is alone in its cell on a clean face, where a film that grows is crowded and rough. Energies are electronic, with no zero-point energy unless they say so. Against 9 binding energies of H, O and small molecules on Ru, Rh and Ir, derived from measurements, the mean absolute error was 0.33 eV (29% of the mean size) in rev-vdW-DF2, 0.49 (43%) in r²SCAN+rVV10, 0.33 (29%) in optB88-vdW and 0.29 (25%) in RPBE. In rev-vdW-DF2, all of them were too strong. RPBE's error is mostly that of NH₃ and two alkanes, which it binds too weakly or not at all. In rev-vdW-DF2, 7 differences between them of over 0.2 eV (0.61 on average) were 25% off, and 100% had the right sign. So rev-vdW-DF2 missed our pass mark (0.2 eV and 25%, with differences under 50% off and 85% right in sign). Trends between faces are barely tested. No measured case had a halogen, a precursor or a large ligand, or was on Mo or a compound."], "members": [{"member": "Cu(111)", "rev-vdW-DF2": 1.24, "r²SCAN+rVV10": 1.07, "optB88-vdW": 1.27, "RPBE": 1.2}, {"member": "Ir(100)", "rev-vdW-DF2": -0.35, "r²SCAN+rVV10": -0.45, "optB88-vdW": -0.34, "RPBE": -0.39}], "agreement": {"margin": 0.05, "all methods but RPBE": {"on_each_member's_sign": {"agree": 2, "disagree": 0}, "on_each_pair's_order": {"agree": 1, "disagree": 0}}, "all methods": {"on_each_member's_sign": {"agree": 2, "disagree": 0}, "on_each_pair's_order": {"agree": 1, "disagree": 0}}, "r²SCAN+rVV10 against rev-vdW-DF2": {"on_each_member's_sign": {"agree": 2, "disagree": 0}, "on_each_pair's_order": {"agree": 1, "disagree": 0}, "mean_difference": -0.135, "mean_absolute_difference_as_percent_of_the_mean_size": 17.0, "mean_absolute_difference_in_changes_between_members_as_percent_of_their_mean_size": 4.4}, "optB88-vdW against rev-vdW-DF2": {"on_each_member's_sign": {"agree": 2, "disagree": 0}, "on_each_pair's_order": {"agree": 1, "disagree": 0}, "mean_difference": 0.02, "mean_absolute_difference_as_percent_of_the_mean_size": 2.5, "mean_absolute_difference_in_changes_between_members_as_percent_of_their_mean_size": 1.3}, "RPBE against rev-vdW-DF2": {"on_each_member's_sign": {"agree": 2, "disagree": 0}, "on_each_pair's_order": {"agree": 1, "disagree": 0}, "mean_difference": -0.04, "mean_absolute_difference_as_percent_of_the_mean_size": 5.0, "mean_absolute_difference_in_changes_between_members_as_percent_of_their_mean_size": 0.0}}}, {"quantity": "the barrier, as the rise from the reactants to the highest of them, the top and the products, in eV", "methods_and_checks": ["Plane-wave PAW DFT. rev-vdW-DF2 made the structures and vibrations, from starts that learned potentials proposed, and r²SCAN+rVV10, optB88-vdW and RPBE are single points on those structures. optB88-vdW is close kin to rev-vdW-DF2, so their agreement shows little, and RPBE has no dispersion, so it binds large fragments too weakly. A star marks what is adsorbed. Each fragment is alone in its cell on a clean face, where a film that grows is crowded and rough. Energies are electronic, with no zero-point energy unless they say so. Against 15 barriers of small molecules on Ru, Rh, Ir and NiAl, derived from measurements (three are those of functionals that match molecular beams, one of them RPBE), the mean absolute error was 0.41 eV (46% of the mean size) in rev-vdW-DF2, 0.50 (55%) in r²SCAN+rVV10, 0.35 (39%) in optB88-vdW and 0.16 (18%) in RPBE. On average rev-vdW-DF2 put the 7 from the gas 0.56 eV (77%) too low, the 5 splittings on the surface 0.29 eV (31%) too low and the 3 recombinations 0.28 eV (22%) too high. In rev-vdW-DF2, 29 differences between them of over 0.2 eV (0.87 on average) were 58% off, and 86% had the right sign. So rev-vdW-DF2 missed our pass mark (0.2 eV and 25%, with differences under 50% off and 85% right in sign). RPBE met it. Trends between faces are barely tested. No measured case had a halogen, a precursor or a large ligand, or was on Mo or a silicide."], "members": [{"member": "Cu(111)", "rev-vdW-DF2": 1.61, "r²SCAN+rVV10": 1.57, "optB88-vdW": 1.64, "RPBE": 1.6}, {"member": "Ir(100)", "rev-vdW-DF2": 1.3, "r²SCAN+rVV10": 1.37, "optB88-vdW": 1.31, "RPBE": 1.31}], "agreement": {"margin": 0.05, "all methods but RPBE": {"on_each_member's_sign": {"agree": 2, "disagree": 0}, "on_each_pair's_order": {"agree": 1, "disagree": 0}}, "all methods": {"on_each_member's_sign": {"agree": 2, "disagree": 0}, "on_each_pair's_order": {"agree": 1, "disagree": 0}}, "r²SCAN+rVV10 against rev-vdW-DF2": {"on_each_member's_sign": {"agree": 2, "disagree": 0}, "on_each_pair's_order": {"agree": 1, "disagree": 0}, "mean_difference": 0.015, "mean_absolute_difference_as_percent_of_the_mean_size": 3.8, "mean_absolute_difference_in_changes_between_members_as_percent_of_their_mean_size": 35.5}, "optB88-vdW against rev-vdW-DF2": {"on_each_member's_sign": {"agree": 2, "disagree": 0}, "on_each_pair's_order": {"agree": 1, "disagree": 0}, "mean_difference": 0.02, "mean_absolute_difference_as_percent_of_the_mean_size": 1.4, "mean_absolute_difference_in_changes_between_members_as_percent_of_their_mean_size": 6.5}, "RPBE against rev-vdW-DF2": {"on_each_member's_sign": {"agree": 2, "disagree": 0}, "on_each_pair's_order": {"agree": 1, "disagree": 0}, "mean_difference": 0.0, "mean_absolute_difference_as_percent_of_the_mean_size": 0.7, "mean_absolute_difference_in_changes_between_members_as_percent_of_their_mean_size": 6.5}}}]}